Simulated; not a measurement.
{"formula": "BiCuS2", "space_group": "Pnma", "property": "point defect", "of": {"defect": "Ni on Cu's site"}, "method": {"name": "DD-RSH-CAM supercell at one k-point, with the atoms held where r²SCAN+rVV10 left them after a search in PBEsol, and corrected for its size", "program": "VASP 6.6.1, with our DFT code for the band gap and the permittivities, and pydefect 0.10.1 for the correction", "known_error": "Only four levels of V to Ni in semiconductors were checked, which were 0.5 eV from measured ones on average and up to 1.2."}, "notes": ["Charges from +3 to −1 were calculated, in a supercell of 64 atoms whose images lie 9.9 Å apart. There, at one mean-value k-point, away from Γ, VASP relaxed 25 defect structures with PBEsol, and then, with r²SCAN+rVV10, the best at each charge that the defect held. A relaxation stops, often at its first step in the second functional, once it is predicted to gain under 4 meV more in the first or 8 meV in the second, and that gain is counted. One that runs out of steps may have up to 50 meV left. The size correction (after Kumagai and Oba) uses a static permittivity of 17 to 38 by axis.", "Where Ni has a partly filled d or f shell, its levels are less sure, since its structures and spins come from semilocal functionals, and a hybrid too can misplace such a shell.", "Only the nearest neighbours are listed, so longer bonds may be left out.", "The remaining notes are on the crystal's structure and ground state.", "r²SCAN+rVV10 puts Cu's and Ag's filled d levels too high, so such a compound's gap is typically 0.6 to 1.1 eV too narrow, and can close.", "With spin–orbit coupling a gap in r²SCAN+rVV10 is usually too narrow, so it needn't be nearer the real one than the gap without."], "caution": "Some of these results are doubtful; see the notes after them.", "values": {"host_band_gap_eV": 1.47, "stable_charges": [1, 0], "transition_levels": [{"charges": "+1/0", "above_valence_band_eV": null, "below_conduction_band_eV": null}]}, "structure": {"cell": {"a": 6.18, "b": 3.891, "c": 14.362}, "sites": [["Bi", "4c", 0.2323, 0.25, 0.0623], ["Cu", "4c", 0.2443, 0.25, 0.8285], ["S", "4c", 0.1389, 0.25, 0.4011], ["S", "4c", 0.377, 0.25, 0.6804]], "relaxed_in": "r²SCAN+rVV10", "starting_structure": "a measured one from the Crystallography Open Database"}, "ground_state": {"method": "r²SCAN+rVV10", "program": "our DFT code", "energy_above_hull_meV_per_atom": 0, "magnetic_order": "none"}, "notes_on_the_results": {"notes": ["VASP then ran DD-RSH-CAM on three of the defect's structures and on the perfect cell, with the atoms held. Those are the states that were stable in r²SCAN or might become so, with any other spin that lay lowest in PBEsol but that neither of the two could hold, and the hybrid hasn't tested any other charge. The valence-band top is the perfect cell's highest level, moved by r²SCAN's step from its k-point to the true top, and the gap of 1.5 eV is DD-RSH-CAM's by our DFT code. These values leave out spin–orbit coupling, which narrows the ground state's gap by 0.17 eV. DD-RSH-CAM's share of exact exchange falls from 100% at short range to 8% at long range, which is the inverse of the crystal's electronic permittivity, and is half way between at 0.4 Å. In our tests DD-RSH-CAM gives Cu₂O its measured gap, but makes those of CuCl, CuBr and CuI 0.5 to 0.8 eV too wide.", "A carrier is widely spread in the hybrid. In so small a cell its exchange with itself and the size correction then make its level too deep, so that isn't settled.", "As the Fermi level rises through the gap, the defect's charge goes from +1 to 0. (+1/0) isn't settled, and came out 1.12 eV above the valence-band top and 0.35 eV below the conduction-band bottom. No negative state was found to be stable in the gap.", "Counting from the valence-band top, the study from r²SCAN+rVV10's energies, in HSE06's gap of 1.3 eV, has (+1/0) at 0.63 eV; (0/−1) at 1.05 eV. That puts (+1/0) 0.67 eV and (0/−1) 0.25 eV below HSE06's conduction-band bottom.", "At a charge of +1, with two unpaired electrons and 93% of the atoms' spin on one Ni, it has 4 S at 2.24 to 2.27 Å, where Cu had 4 S at 2.27 to 2.32 Å. At a charge of 0, with one unpaired electron and 75% of the atoms' spin on one Ni, it has 4 S at 2.25 Å, where Cu had 4 S at 2.27 to 2.32 Å.", "At a charge of 0, DD-RSH-CAM leaves a force of 0.7 eV/Å, net of any in the perfect cell, on an atom, so that state might gain up to some tenths of an eV by relaxing. At a charge of 0 a carrier has a wide orbital, which in so small a cell gains up to 0.13 eV too much by exchange with itself, so it may be bound that much less."]}, "run_times": {"this_property": ["Our DFT code, r²SCAN DFPT permittivity and Born charges with their ground state (16 atoms, 80 k-points, 288-point k-mesh for the density and further k-points of its own for the field's response): 3.4 min on 16 vCPUs (AMD EPYC).", "Our DFT code, RPA@r²SCAN dielectric matrix at one q-point with its ground state (16 atoms, 4 k-points, 1,441 empty bands, 150 eV screening cutoff): 50 s on 16 vCPUs (AMD EPYC).", "Our DFT code, DD-RSH-CAM single point (16 atoms, 64 k-points): 1.7 min on 32 vCPUs (AMD EPYC).", "Our DFT code, DD-RSH-CAM's screened stand-in single point with band energies (16 atoms, 64 k-points, bands at 5 k-points): 3.0 min on 32 vCPUs (AMD EPYC).", "Our DFT code, r²SCAN single point, 2 runs (16 atoms): 7 s (24 k-points) and 14 s (112 k-points) on 4 vCPUs (AMD EPYC).", "Our DFT code, r²SCAN single point with band energies, 2 runs (16 atoms, 80 k-points): 9 s (bands at 52 k-points) and 12 s (bands at 103 k-points) on 16 vCPUs (AMD EPYC).", "Our DFT code, r²SCAN single point with band energies, 2 runs (16 atoms): 16 s (80 k-points, bands at 22 k-points) and 18 s (64 k-points, bands at 4 k-points) on 4 vCPUs (AMD EPYC).", "Our DFT code, HSE06 single point with band energies (16 atoms, 64 k-points, bands at 5 k-points): 2.5 min on 32 vCPUs (AMD EPYC).", "Our DFT code, r²SCAN DFPT Γ-point phonons, permittivity and Born charges with their ground state (16 atoms, 80 k-points, 288-point k-mesh for the density and further k-points of its own for the field's response): 4.0 min on 16 vCPUs (AMD EPYC).", "pydefect, finite-size charge corrections, 30 runs: 2 to 4 s each on 4 vCPUs, summing to 82 s.", "Its runs, timed or not, include those on the perfect crystal, and the semilocal search for the defect's structures."]}}